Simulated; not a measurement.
{"formula": "TlNpS2Cl", "space_group": "P2_1/m", "property": "effective masses", "method": {"name": "r²SCAN+rVV10 without spin–orbit coupling or phonons, as the bare bands' conductivity masses, averaged over each edge's carriers at 300 K", "program": "The DFT code and BoltzTraP2 26.3.1"}, "notes": ["A carrier's mass is the harmonic mean over directions.", "The distance to the next band is the least at one k-point, among the states within 0.1 eV of the edge.", "The moments are held in their order, which a real crystal may have lost at 300 K. Another order, even of nearly the same energy, can halve or double a heavy mass.", "Values are capped at 50 mₑ. A heavier mass is only rough, and the interpolation's noise can make it far too light.", "In reality an actinide's 5f bands are much changed by spin–orbit coupling and by correlation, which are left out, so the figures for any edge that is made of them are only a rough guide.", "The remaining notes are on the crystal's structure and ground state.", "A partly filled 5f shell has several states in r²SCAN, and a calculation can end in one that is up to 0.1 eV per atom above the lowest, with another gap and another ranking of the magnetic orders.", "The ground state's moments on neptunium are the spins alone, without the orbital moments that spin–orbit coupling brings. The real moments on neptunium, and their order, may be quite different, or they may vanish.", "r²SCAN puts the filled 5f levels of neptunium too high and the empty ones too low, so the real gap may be much wider than r²SCAN's.", "With spin–orbit coupling a gap in r²SCAN+rVV10 is usually too narrow, so it needn't be nearer the real one than the gap without.", "r²SCAN+rVV10 can choose the wrong magnetic order, or give one to a crystal that really has none."], "caution": "Some of these results are doubtful; see the notes after them.", "structure": {"cell": {"a": 8.414, "b": 4.007, "c": 8.85, "beta": 104.75}, "sites": [["Tl", "2e", 0.1843, 0.25, 0.2483], ["Np", "2e", 0.6817, 0.25, 0.1593], ["S", "2e", 0.1239, 0.25, 0.8769], ["S", "2e", 0.5409, 0.25, 0.8427], ["Cl", "2e", 0.7857, 0.25, 0.4608]], "relaxed_in": "r²SCAN+rVV10", "starting_structure": "a calculated one from the Alexandria database"}, "values": {"electron_mass_mₑ": 8.3, "electron_masses_by_direction_mₑ": {"along b": 3.3, "at 12° from [10−1]": 33, "at 15° from [101]": 37}, "electron_density_of_states_mass_mₑ": 12, "effective_density_of_conduction_states_at_300_K_per_cm3": 1.1e+21, "distance_to_the_next_conduction_band_of_its_spin_eV": 0.0, "hole_mass_mₑ": 3.2, "hole_masses_by_direction_mₑ": {"along b": 1.7, "along c": 2.8, "normal to the bc plane": "over 50"}, "hole_density_of_states_mass_mₑ": 4.7, "effective_density_of_valence_states_at_300_K_per_cm3": 2.5e+20, "distance_to_the_next_valence_band_of_its_spin_eV": 0.0}, "ground_state": {"method": "r²SCAN+rVV10", "program": "dft", "energy_above_hull_meV_per_atom": 62, "magnetic_order": "antiferromagnetic"}, "notes_on_the_results": {"notes": ["Holes: 1.70 mₑ along b, 2.84 along c and 300 normal to the bc plane, with a harmonic mean of 3.17. Their density-of-states mass, with all bands and valleys, is 4.65 mₑ. At the edge's own wavevector, the next band of its spin lies 0.05 eV lower. Among the states within 0.1 eV of the edge, that vertical distance falls to zero.", "The gap of these bands, 0.98 eV, is well under HSE06's, 2.17, so their edges may be other states than the real ones, or have other shapes.", "The magnetic cell is twice as large as the crystal's primitive cell. That folds the bands, so the next band can be the same one, brought from another wavevector."], "on_the_method": {"known_error": "We have no test on magnets or on bands as narrow as its electrons' and holes', whose masses depend strongly on the functional, and whose real carriers often hop as small polarons."}}, "run_times": {"this_property": ["r²SCAN+rVV10 single point with band energies, 6 runs (20 atoms, 80 k-points, spin-polarised): from 2.4 min (bands at 194 k-points) to 15 min (bands at 320 k-points) on 16 vCPUs, summing to 38 min.", "BoltzTraP2, band interpolation and Boltzmann transport (20 atoms, 20 bands, 269 irreducible k-points): 6 s on 4 vCPUs (AMD EPYC).", "Together these used 10 vCPU-hours."]}}